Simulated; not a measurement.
{"series": "The residual resistivity of TiAl (L10) as it loses its order", "what_changes": "the long-range chemical order, and lastly the lattice", "about": "These values are gathered from the members' own records, and the series may have further members that aren't given here. A pair of members is compared in the methods that have both. The methods disagree on it if two put it in opposite orders, each by more than any stated margin, and it's otherwise too close to tell if one is within that margin. Signs are counted likewise. A percentage is null where the mean size is within the margin. Agreement between methods doesn't show that they're right.", "quantities": [{"quantity": "the residual resistivity, in µΩ·cm", "methods_and_checks": [{"for": ["an order of 0.90", "an order of 0.75", "an order of 0.49", "an order of 0.00"], "about": "The Kubo–Greenwood formula on plane-wave DFT in VASP, with our own extrapolation from an added scattering rate η to none, in three random supercells of about 200 sites, with their atoms at rest after relaxations by a learned potential and then PBEsol. The cells' scatter leaves a value unsure by several per cent or more, in all the methods alike, so close members' order is unsure. We didn't calculate whether a crystal would hold so much disorder. We compared about 680 of our results with about 3 defects for each 100 sites, in PBEsol, with the dilute limit by another method and program, which they needn't match exactly. In hosts with ample carriers, about 530 defects with no spin gave a median of 0.99 times that limit, with four fifths between 0.78 and 1.22 times, and all between 0.3 and 2.5. Another 70 weak scatterers, whose limit is under 5 µΩ·cm, gave 0.8 to 2.3 times, and 34 that were run with spin 0.2 to 1.9. In semimetals and other hosts with few carriers, 46 gave 0.1 to 3.3 times. That leaves out the cases that we call unresolved and ten whose guests lay in another place, and no larger amount was compared. The functionals share these errors, so their spread is no bound on them. This method narrowly passed its lab check on crystals. r²SCAN (or PBEsol, for three with moments) was off by a factor of 1.32 on average, where our limit for passing is 1.35, against the measured residual resistivities of 21 crystals with 2 to 26% of vacancies or solutes. It gave 0.6 to 1.3 times the measured value, but 3.5 times for one nitride whose perfect crystal is unstable. It put in the right order all ten pairs that differ only in amount, and whose measured values differ by over 20%. None had interstitials or exchanged atoms, and none was of NiAl, TiN, Ru, Mo, Rh or Ir."}, {"for": ["amorphous"], "about": "The Kubo–Greenwood formula on plane-wave DFT in VASP, with our own extrapolation from an added scattering rate η to none, in three glasses of about 140 atoms that a learned potential quenched, with their atoms at rest after relaxations by a learned potential and then PBEsol. The cells' scatter leaves a value unsure by several per cent or more, in all the methods alike, so close members' order is unsure. We haven't tested the size of the glass's cell, or the speed of its quench. This method missed its lab check on glasses. r²SCAN (or PBEsol, for one with moments) was off by a factor of 1.5 on average, where our limit for passing is 1.35, against the measured resistivities of 14 amorphous alloys of transition metals with Si, Al or N. It was too low for 12 of them, and sevenfold too low for the richest in Si. It also put two of Ti with Si in the wrong order, among three pairs that differ only in composition. All were of two elements, only one had N, and none had Cu, Ru, Rh, Ir, B, C, O or two transition metals."}], "members": [{"member": "an order of 0.90", "note": "These cells have no spin, though r²SCAN gives their host or guest moments in some of our other runs. So r²SCAN's value may not be for its own lowest state.", "r²SCAN": 80.1, "PBEsol": 78.9, "LDA": 78.7}, {"member": "an order of 0.75", "note": "These cells have no spin, though r²SCAN gives their host or guest moments in some of our other runs. So r²SCAN's value may not be for its own lowest state.", "r²SCAN": 133.0, "PBEsol": 129.0, "LDA": 128.0}, {"member": "an order of 0.49", "note": "These cells have no spin, though r²SCAN gives their host or guest moments in some of our other runs. So r²SCAN's value may not be for its own lowest state.", "r²SCAN": 157.0, "PBEsol": 151.0, "LDA": 150.0}, {"member": "an order of 0.00", "note": "These cells have no spin, though r²SCAN gives their host or guest moments in some of our other runs. So r²SCAN's value may not be for its own lowest state.", "r²SCAN": 162.0, "PBEsol": 154.0, "LDA": 152.0}, {"member": "amorphous", "r²SCAN": 194.0, "PBEsol": 185.0, "LDA": 183.0}], "agreement": {"margin": 2.0, "all methods": {"on_each_member's_sign": {"agree": 5, "disagree": 0}, "on_each_pair's_order": {"agree": 9, "disagree": 0, "too_close_to_tell": 1}}, "PBEsol against r²SCAN": {"on_each_member's_sign": {"agree": 5, "disagree": 0}, "on_each_pair's_order": {"agree": 10, "disagree": 0}, "mean_difference": -5.64, "mean_absolute_difference_as_percent_of_the_mean_size": 3.9, "mean_absolute_difference_in_changes_between_members_as_percent_of_their_mean_size": 7.6}, "LDA against r²SCAN": {"on_each_member's_sign": {"agree": 5, "disagree": 0}, "on_each_pair's_order": {"agree": 9, "disagree": 0, "too_close_to_tell": 1}, "mean_difference": -6.88, "mean_absolute_difference_as_percent_of_the_mean_size": 4.7, "mean_absolute_difference_in_changes_between_members_as_percent_of_their_mean_size": 9.4}}}]}